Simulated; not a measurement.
{"title": "Selective deposition: the packing of a layer of aniline on bare NiSi(010), in the setting Pnma, whose b is the shortest axis", "series": [{"series": "Selective deposition: a layer of aniline on each surface", "what_changes": "the surface"}, {"series": "Selective deposition: a layer of each inhibitor on bare NiSi(010), in the setting Pnma, whose b is the shortest axis", "what_changes": "the inhibitor"}], "layer": "a layer of C₆H₆N and H from aniline, held by N–Si, C–Si and C–Ni bonds", "equation": "aniline → C₆H₆N* + H*", "notation": "A star marks what is bound to the surface. The bonds to the face that are named or listed are only those of each molecule's largest fragment.", "method": {"slab": "The slab was cut from the bulk crystal, with 5 atomic layers. The lowest 2 are held at the bulk's places. For this record DFT relaxed all but the 32 held atoms of the slab's 80 (Ni₄₀Si₄₀), in a periodic cell of 10.18 by 11.09 Å at 90° (1.13 nm²) that is 25 Å high.", "dft": "Plane-wave PAW DFT, with a cutoff of 510 eV (around which the plane waves fade out), a 2×2 mesh of k-points shifted from Γ by 0.5 and 0.5 of a step, Gaussian smearing of 0.2 eV and a dipole correction. Each gas is one molecule in a box, at the same cutoff. Structures were converged on r²SCAN+rVV10's own forces, nearly always to 0.04 eV/Å, and to 0.1 unless a doubt says otherwise, by our optimiser, in which a learned potential only chooses the next point. Each energy is then a single point with a search for lower electronic states, magnetic ones included. The values in optB88-vdW, rev-vdW-DF2 and RPBE are such single points on r²SCAN+rVV10's structures, and not those methods' own minima or saddles. RPBE has no dispersion term, so can put a state that dispersion binds, as it does a large adsorbed molecule, far too high.", "form": "Its form is the product of a first reaction on the clean face: scission of its N–H bond. Our rule on r²SCAN+rVV10's rates picked it as the likeliest to last, of the forms that were calculated.", "search": "Molecules were added one at a time, from 405 starts in all, which the potential PET-MAD (PET-MAD-S 1.6, learned from r²SCAN without spin), with D3(BJ) added, relaxed and ranked. In that search each took the lowest site that was left, and the earlier ones kept theirs, though DFT may have preferred other sites at each coverage. The best were also annealed from 450 K with a second learned potential. At each listed coverage DFT took a few steps from the best few of each search, and relaxed the lowest. A lower packing may exist."}, "known_errors": ["This method's transition states missed our check against measurements: r²SCAN+rVV10 put 18 of 19, mostly of small molecules on silicon and metals, lower against the gas than experiments do, and was off by 0.38 eV on average (76% of their mean size, or 3.7 decades in a rate at 250 °C), and rev-vdW-DF2 by 0.30 eV (59%). A second check judged r²SCAN+rVV10's mean errors by pass marks that we fixed beforehand. Its measurements are mostly of small molecules, and its desorptions mostly of weakly bound ones, near 200 K. The 55 free-energy barriers to desorption from metals were 22% off, mostly too high, which passes, but is no better than guessing one value for all (rev-vdW-DF2 was 30% off, mostly too low, and misses). Without Au and Ag r²SCAN+rVV10's error is 32%, which would miss. The 31 on bare oxides and graphite were 18% off, which passes (rev-vdW-DF2 was 29% off, and misses). The 20 prefactors of desorption were 1.5 decades off, mostly too high, which only just passes, but is no better than guessing one value for all. The 16 free-energy barriers to a first reaction on metals were 26% off, mostly too low, which misses (rev-vdW-DF2 was 26% off, mostly too low, and misses). The 14 free-energy barriers to a layer's decomposition on metals were 51% off, mostly too high, which misses, and is no better than guessing one value for all (rev-vdW-DF2 was 50% off, and misses). The worst was four times too high, in a perfect layer that left its fragments no free site, and 3 more layers gave no value. The 10 chances that a precursor reacts at a collision were 4.2 decades off, too high in 8, which misses, and is no better than guessing one value for all (rev-vdW-DF2 was 4.0 decades off, too high in 8, and misses). About half of those references are our estimates from the dose that saturates a face, whereas the calculation is for its best site. The 12 chances that H₂ or CH₄ reacts at a collision with a metal were 1.6 decades off, too high in 12, which passes (rev-vdW-DF2 was 1.0 decades off, too high in 10, and passes). The 43 full layers' densities were 27% off, which misses. On metals the outcome was right for 42 of 43 molecules that react on heating, and 18 of 27 that leave whole, which misses. Another 5 of its slowest cases hadn't ended. No rate was checked for a precursor of Mo, Ru or Hf, on a native oxide, or for any precursor on a layer.", "Of 30 random early layers that were searched again, twice as hard and from another seed, 28 (nine on conductors) were compared in r²SCAN+rVV10, as the other two had since been given another form. The full layer's count changed in 10 (36%), by one molecule in seven and by two in three, so its density is rough. At the same coverage the mean energy of adding moved by 0.05 eV on average (4% of its mean size), either way. The first molecule's moved by over 0.1 eV in five, and by 0.69 eV (32%) at most.", "This five-layer slab takes a (1×2) distortion of up to 0.5 Å, which is calculated and not a measured one, and an adsorbate can change it.", "Every molecule takes one form, that of the first on the clean face, and counts only if it lies about as close to the face as that. Later reactions, such as further bonds to the face or cross-links, are left out, as are the barriers to adding each molecule. The cell holds a whole number of molecules, so the density comes in steps of 0.89 per nm². A real layer has disorder and gaps that so small a cell can't show.", "Energies are electronic ones, extrapolated to no smearing, with no zero-point, thermal or entropy terms and no spin–orbit coupling. They hold for this slab and coverage, and the slab's size wasn't varied for this case.", "These are calculated steps on ideal slabs, and no forecast of whether or where a film grows, even where the methods agree. A rule that we built on such steps called 22 of 50 published cases of selective deposition rightly (44%), where always saying “no selectivity” gets 25.", "The NiSi(010) slab isn't in its lowest form. The values here count from the slab as it was prepared, unless they say otherwise. We didn't test whether a state has taken a lower form."], "coverages": {"about": "An energy of adding is the equation's, for each molecule that was added since the row before, and is negative where that is favourable. Heights are those of each molecule's top atom above the clean face's four highest heavy atoms. The hidden share and the widest opening (a circle's diameter) are of the molecules' van der Waals spheres, seen from straight above. The spacing is the mean distance to the nearest molecule's foot. Charges are Bader's, for each molecule's largest fragment. All but the energies are r²SCAN+rVV10's.", "in_order": [{"molecules": 0, "per_nm2": 0.0, "dipole_e_Å": 0.08, "work_function_eV": 4.8}, {"molecules": 1, "per_nm2": 0.9, "bonds_to_the_face": {"N–Si": {"for_each_molecule": 1.0, "mean_Å": 1.78}, "C–Ni": {"for_each_molecule": 1.0, "mean_Å": 2.11}, "C–Si": {"for_each_molecule": 2.0, "mean_Å": 1.95}}, "heights_Å": [2.7], "spacing_Å": 10.2, "hidden_share": 0.37, "widest_opening_Å": 7.3, "charge_e": -2.01, "dipole_e_Å": 0.51, "work_function_eV": 4.14}, {"molecules": 2, "per_nm2": 1.8, "bonds_to_the_face": {"N–Si": {"for_each_molecule": 1.0, "mean_Å": 1.8}, "C–Ni": {"for_each_molecule": 1.0, "mean_Å": 2.22}, "C–Si": {"for_each_molecule": 2.0, "mean_Å": 1.95}}, "heights_Å": [2.7, 3.7], "spacing_Å": 7.5, "hidden_share": 0.73, "widest_opening_Å": 2.7, "charge_e": -2.02, "dipole_e_Å": 0.7, "work_function_eV": 3.85}, {"molecules": 3, "per_nm2": 2.7, "bonds_to_the_face": {"N–Si": {"for_each_molecule": 1.0, "mean_Å": 1.76}, "C–Ni": {"for_each_molecule": 1.0, "mean_Å": 2.26}, "C–Si": {"for_each_molecule": 0.7, "mean_Å": 1.95}}, "heights_Å": [2.6, 6.0, 6.0], "spacing_Å": 5.4, "hidden_share": 0.81, "widest_opening_Å": 3.0, "charge_e": -1.21, "dipole_e_Å": 0.65, "work_function_eV": 3.92}, {"molecules": 4, "per_nm2": 3.5, "is": "the full layer", "bonds_to_the_face": {"N–Si": {"for_each_molecule": 1.0, "mean_Å": 1.76}, "C–Ni": {"for_each_molecule": 0.5, "mean_Å": 2.2}, "C–Si": {"for_each_molecule": 0.5, "mean_Å": 1.94}}, "heights_Å": [2.7, 5.7, 6.0, 6.2], "spacing_Å": 4.0, "hidden_share": 0.96, "widest_opening_Å": 1.0, "charge_e": -1.1, "dipole_e_Å": 0.69, "work_function_eV": 3.87}, {"molecules": 5, "per_nm2": 4.4, "is": "one more than the full layer", "bonds_to_the_face": {"N–Si": {"for_each_molecule": 1.0, "mean_Å": 1.74}, "C–Ni": {"for_each_molecule": 0.4, "mean_Å": 2.24}, "C–Si": {"for_each_molecule": 0.6, "mean_Å": 2.11}}, "heights_Å": [3.3, 6.3, 6.5, 6.6, 6.7], "spacing_Å": 3.7, "hidden_share": 1.0, "widest_opening_Å": 0.2, "charge_e": -1.02, "dipole_e_Å": 0.63, "work_function_eV": 3.95}]}, "full_layer": {"criterion": "By our own criterion the layer is full once further molecules would each gain over 1.4 eV less than the first, on average. That includes 0.1 eV, as its first molecule lies deeper than in the separate calculation on the clean face. The rest is, roughly and within bounds of our own, how much more weakly a molecule could bind and still be taken up and stay at 200 °C.", "molecules": 4, "per_nm2": 3.5, "count_by_each_method_among_the_listed_coverages": {"r²SCAN+rVV10": 4, "rev-vdW-DF2": 4, "optB88-vdW": 4, "RPBE": 4}}, "values": [{"quantity": "the energy of adding the first molecule", "eV": {"r²SCAN+rVV10": -2.6, "rev-vdW-DF2": -2.04, "optB88-vdW": -1.99, "RPBE": 0.07}, "agreement": "The slab's 3 methods with dispersion agree on the sign, and span 0.61 eV, or 23% of r²SCAN+rVV10's value. RPBE, without dispersion, has the opposite sign to r²SCAN+rVV10."}, {"quantity": "the mean energy of adding a molecule, up to the full layer", "eV": {"r²SCAN+rVV10": -2.0, "rev-vdW-DF2": -1.63, "optB88-vdW": -1.72, "RPBE": -0.06}, "agreement": "The slab's 3 methods with dispersion agree on the sign, and span 0.37 eV, or 19% of r²SCAN+rVV10's value. RPBE, without dispersion, has the same sign as r²SCAN+rVV10."}], "notes": ["On a 3×3 mesh of k-points, r²SCAN+rVV10 moves the first molecule's energy by +0.14 eV (5%).", "On a 3×3 mesh of k-points, r²SCAN+rVV10 moves the full layer's mean energy by +0.04 eV (2%)."], "structure": {"about": "The full layer as r²SCAN+rVV10 relaxed it, in Å, without the hydrogens on carbon. The vacuum lies along +z.", "cell_in_the_plane": [[10.18, 0.0], [0.0, 11.09]], "molecules": ["N 6.29 7.47 14.34; C 4.95 7.95 14.40; C 4.69 9.29 14.68; C 3.32 9.74 14.93; C 2.26 8.88 14.83; C 2.41 7.49 14.33; C 3.86 6.94 14.28; H 6.40 6.52 14.69; H 4.28 1.04 13.94", "N 6.72 1.91 14.39; C 5.80 2.17 15.38; C 5.76 1.37 16.54; C 4.75 1.55 17.48; C 3.76 2.51 17.29; C 3.81 3.33 16.17; C 4.83 3.18 15.25; H 7.51 1.33 14.67; H 8.75 9.23 13.36", "N 9.51 0.91 14.38; C 9.64 0.14 15.54; C 10.65 0.45 16.46; C 10.80 -0.30 17.62; C 9.96 -1.37 17.89; C 8.94 -1.67 16.99; C 8.77 -0.92 15.83; H 9.98 1.80 14.48; H 1.92 1.87 14.02", "N 9.33 6.50 14.36; C 9.44 5.70 15.49; C 8.85 4.43 15.55; C 9.02 3.62 16.66; C 9.78 4.04 17.74; C 10.34 5.32 17.71; C 10.17 6.14 16.60; H 9.51 7.49 14.53; H 1.14 4.48 13.40"], "atoms_of_the_face_that_they_are_bonded_to": "Ni 2.40 4.49 12.33; Ni 7.64 9.94 12.45; Ni 4.97 9.37 12.59; Ni 10.17 3.89 12.43; Ni 10.07 9.32 12.40; Si 1.70 2.35 12.62; Si 1.64 7.86 12.59; Si 6.67 2.41 12.71; Si 6.65 7.88 12.66; Si 4.14 0.43 12.60; Si 4.06 5.98 12.60; Si 9.32 0.38 12.70; Si 9.22 5.96 12.69"}, "run_times": ["search for a layer's packing with the learned potential PET-MAD and D3(BJ), 6 runs (94 to 164 atoms): 218 to 562 s each on 32 vCPUs (Intel Xeon).", "r²SCAN+rVV10 relaxation, with the learned potential PET-MAD choosing the steps, 3 runs (80 to 122 atoms): 64 to 106 s each on 16 vCPUs (AMD EPYC).", "r²SCAN+rVV10 single point, with a search for lower electronic states, 11 runs (80 to 150 atoms): 365 to 1,298 s each on 16 vCPUs (AMD EPYC, Intel Xeon).", "anneals by molecular dynamics, and relaxations with a learned potential, and not DFT, 5 runs (94 to 150 atoms): 128 to 151 s each on one shared H100.", "r²SCAN+rVV10 start of a relaxation, with the learned potential PET-MAD choosing the steps, 25 runs (94 to 150 atoms): 58 to 360 s each on 16 vCPUs (AMD EPYC).", "r²SCAN+rVV10 relaxation of a molecule in the DFT code, with the learned potential PET-MAD choosing the steps (14 atoms): 44 s on 8 vCPUs (AMD EPYC).", "r²SCAN+rVV10 single point of a molecule in the DFT code, with a search for lower electronic states (14 atoms): 64 s on 8 vCPUs (AMD EPYC).", "search for a layer's weakest molecule with the learned potential PET-MAD and D3(BJ) (136 atoms): 64 s on 16 vCPUs (AMD EPYC).", "rev-vdW-DF2 single point, with a search for lower electronic states, 6 runs (80 to 150 atoms): 220 to 614 s each on 16 vCPUs (AMD EPYC, Intel Xeon).", "optB88-vdW single point, with a search for lower electronic states, 6 runs (80 to 150 atoms): 144 to 303 s each on 16 vCPUs (AMD EPYC).", "RPBE single point, with a search for lower electronic states, 6 runs (80 to 150 atoms): 149 to 269 s each on 16 vCPUs (AMD EPYC).", "rev-vdW-DF2 single point of a molecule in the DFT code, with a search for lower electronic states (14 atoms): 30 s on 8 vCPUs (AMD EPYC).", "optB88-vdW single point of a molecule in the DFT code, with a search for lower electronic states (14 atoms): 28 s on 8 vCPUs (AMD EPYC).", "RPBE single point of a molecule in the DFT code, with a search for lower electronic states (14 atoms): 15 s on 8 vCPUs (AMD EPYC)."]}